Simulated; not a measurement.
{"property": "core-level binding energies and their shifts (XPS)", "surface": "α-cristobalite SiO₂(101) with 4.9 single silanols per nm²", "species": "What this step leaves on the surface.", "step": "Co-reactant's ligand exchange, on α-cristobalite SiO₂(101) with 4.9 single silanols per nm²: first Hf(NEtMe)₄ binds at O–H and loses NEtMe as HNEtMe; and in this step H₂O₂ replaces the grafted group's NEtMe with OOH, releasing HNEtMe", "equation": "O–Hf(NEtMe)₃* + H₂O₂ → O–Hf(NEtMe)₂(OOH)* + HNEtMe", "notation": "A star marks what is bound to the surface. The atoms before a grafted atom count the surface's hydrogens that its ligands have taken, and it may be bonded to more. NEtMe is ethylmethylamido.", "molecules": ["Hf(NEtMe)₄, tetrakis(ethylmethylamido)hafnium (TEMAH)", "H₂O₂, hydrogen peroxide", "HNEtMe, ethylmethylamine"], "structure_from": "r²SCAN+rVV10 in our DFT code relaxed it, after a search with a learned potential. Nothing here shows that the step occurs, and the product may have lower forms.", "series": ["Core levels after a step on α-cristobalite SiO₂(101) with 4.9 single silanols per nm²: first M(NEtMe)₄ binds at O–H and loses NEtMe as HNEtMe; and in this step H₂O₂ replaces the grafted group's NEtMe with OOH, releasing HNEtMe, changing the central atom M", "Core levels after a step on α-cristobalite SiO₂(101) with 4.9 single silanols per nm²: first HfL₄ binds at O–H and loses L as HL; and in this step H₂O₂ replaces the grafted group's L with OOH, releasing HL, changing the ligand L", "Core levels after a step on α-cristobalite SiO₂(101) with 4.9 single silanols per nm²: first Hf(NEtMe)₄ binds at O–H and loses NEtMe as HNEtMe; and in this step HY replaces the grafted group's NEtMe with Y, releasing HNEtMe, changing the molecule HY"], "slab": "The slab was cut from the bulk crystal, with two sheets of tetrahedra. Its lowest layers are held at the bulk's places, and their cut bonds are capped with H. Its top was annealed with the learned potential PET-MAD-S 1.6, and r²SCAN+rVV10 then chose among several forms. Here its cell has 66 O, 32 Si, 32 H, Hf, 6 C and 2 N in all, on 1.63 nm², which makes 0.61 of the added species per nm².", "definition": "A binding energy is the energy that takes one electron out of that atom's core shell, with the other electrons relaxed and the nuclei held, as in the main line of an X-ray photoelectron spectrum (XPS). It counts from the clean face's vacuum level, with the substrate's own lines held where they are on the clean face, as spectra are aligned in practice. A measured spectrum counts from the sample's Fermi level, and so lies several eV lower, so it's the distances between the lines here, the substrate's included, that compare with one. A shift is this line less the other, so that a positive one is a higher binding energy. Its initial-state part is the change in the depth of the shell's Kohn–Sham level without a hole, and its final-state part is the rest, which is negative where the hole is better screened. Satellites, multiplets and vibrations are left out.", "method": "Plane-wave PAW DFT in VASP 6.6.1, in r²SCAN, HSE06 and PBEsol, all on that one structure, with a cutoff of 450 eV, real-space projectors, Gaussian smearing of 0.05 eV, the Γ point, and the Coulomb kernel cut off across the vacuum. The PAW files are O, Si_GW, H, Hf_sv_GW, C and N_GW. Each energy is the difference of two self-consistent total energies, with and without the hole (ΔSCF). The hole is spherical and has no spin, and the rest of the core is frozen. The runs have no spin. The electron leaves the slab. Our own classical correction turns the thin slab, with a hole in every cell, into a thick solid with one hole. It treats the hole as a charge in a layered dielectric (after Komsa and Pasquarello, Phys. Rev. Lett. 110, 095505, 2013), whose permittivity is the slab's own answer to a field in r²SCAN. With a hole the bands' fillings are held, with few or no empty bands, so VASP's warnings of too few bands and of their order are expected. The energy is minimised until a step gains under 3 meV, or for at most 16 steps (twice, if those still gain over 30), in PBEsol from the ground state's orbitals, and then in each other functional from the last one's. That aims at the state which grows out of the ground state, though where the hole pulls an empty level down, electrons can drift into it. Charges are Bader's, from critic2, and count the hole's own. They're only a rough guide to a shift, since a hole makes its atom's basin swell, and the border between two atoms of one element moves easily. So a species' gain of Bader electrons overstates what the hole draws from the slab, most of all where its atom is bonded to the surface. A bond here is a distance within about 0.4 Å of the sum of two covalent radii.", "scale": "The calculation gives only differences, so each functional is made to match one measured line of each element, which no shift depends on: Hf 4f7/2 at 14.2 eV from the Fermi level in hafnium (as given by the X-Ray Data Booklet), with HSE06 made to match r²SCAN on HfCl4 gas instead; O 1s at 539.9 eV in H2O gas (as given by Ozaki et al., 2016); N 1s at 405.52 eV in NH3 gas (as given by Jana and Herbert, 2023); C 1s at 290.84 eV in CH4 gas (as given by Wang and Chong, 2025); Si 2p3/2 at 107.1 eV in SiH4 gas (our estimate from the 107.3 eV that Ozaki et al., 2016 give for Si 2p, which we take for the doublet's centre). ", "known_errors": "Our lab check was on OH, water and small molecules on oxides, half of them on TiO₂. r²SCAN missed 14 measured shifts between two lines of one element in one sample by 0.30 eV on average, or 11% of their mean size (HSE06 by 0.31 eV and PBEsol by 0.29 eV), and by 1.1 at most, and had the right sign in 14 of the 14 of 0.2 eV or more. It missed 4 distances between lines of unlike elements by 0.34 eV on average, or 0.16% (HSE06 by 0.26 eV and PBEsol by 0.53 eV), and by 0.5 at most. That met our own marks. It had no case like this one, with such a species on this sort of substrate, so these values' errors may be larger. A transition metal's own line in a compound is less sure: r²SCAN missed 6 measured shifts of Ti, Cr, Fe and Co between gases by 0.45 eV on average, or 18% (HSE06 by 0.30 eV). The scale of Hf is set in a metallic crystal, and carries over to other materials less well. On such scales r²SCAN's binding energies of gases were off from measurements by -0.1 to +0.1 eV for Sn, -1.2 to -0.3 eV for Ti, -1.1 to -0.3 eV for Cr, +0.3 to +0.4 eV for Fe and +0.2 to +0.9 eV for Co (at most 0.3%), and no other element was tested. A distance between such a line and another element's has that error too, and shifts between like compounds should be surer. On the molecules by which we chose the PAW files, r²SCAN's shifts differed on average from those of all-electron PySCF, whose whole core relaxes, by 0.04 eV for Hf (2%; 3 molecules; 0.25 eV in the final-state part alone), 0.03 eV for O (2%; 8 molecules; 0.05 eV in the final-state part alone), 0.04 eV for N (1%; 8 molecules; 0.02 eV in the final-state part alone), 0.05 eV for C (1%; 10 molecules; 0.03 eV in the final-state part alone) and 0.18 eV for Si (7%; 6 molecules; 0.11 eV in the final-state part alone). In tests on a few insulators and semiconductors, a line moved by 0.03 eV on average and 0.16 at most with the holes twice as far apart, at the same coverage (21 holes, in PBEsol); by 0.03 eV on average and 0.10 at most with a thicker slab (9 holes, in PBEsol); by 0.01 eV on average and 0.08 at most with a finer k-mesh (15 holes, in PBEsol); by 0.03 eV on average and 0.13 at most with a cutoff of 600 eV and exact projectors (9 holes, in r²SCAN). Between our thin slabs of one compound, the distance of the substrate's own lines from each other varies by up to about 0.4 eV (0.7 in SrTiO₃). No shift of a surface species from a free molecule was checked against measurements, and such a one also has the error of the face's vacuum level. The lines are for this coverage, and include the field of the species in the other cells. In three PBEsol tests outside metals, a quarter of the coverage moved a line by 0.14 to 0.37 eV, or 14 to 27% of the species' change to the vacuum level. A line also depends on its structure: bonds 0.02 Å shorter moved one molecule's Hf 4f by 0.22 eV.", "substrate": {"about": "Its own lines are of a hole on one atom near the clean slab's middle, which is only 4 Å under its outermost atoms, moved by their initial-state shifts to the mean of that element's atoms there.", "binding_energy_eV": {"Si 2p3/2": {"r²SCAN": 108.64, "HSE06": 108.69, "PBEsol": 108.4}, "O 1s": {"r²SCAN": 537.97, "HSE06": 537.95, "PBEsol": 537.94}}, "electronic_permittivity_in_the_slab's_middle_in_r²SCAN": 2.2, "change_of_the_vacuum_level_from_the_clean_face's_in_r²SCAN_eV": -0.17}, "lines": [{"line": "Hf 4f7/2", "atom": "Hf1", "which_is": "Hf in C6H17HfN2O2, bonded to 2 N and 2 O, and to 2 O of the surface", "atoms_like_it_with_itself": 1, "bond_lengths_ang": {"N": [2.0, 2.13], "O": [2.05, 2.24], "surface O": [1.99, 2.48]}, "height_over_the_clean_face's_outermost_heavy_atom_ang": 1.3, "binding_energy_eV": {"r²SCAN": 21.21, "HSE06": 21.25, "PBEsol": 20.87}, "shifts": [{"from": "free Hf(NEtMe)4's Hf bonded to 4 N", "eV": {"r²SCAN": 1.08, "HSE06": 1.13, "PBEsol": 1.01}, "initial-state_part_in_r²SCAN_eV": 1.33, "final-state_part_in_r²SCAN_eV": -0.25}], "in_r²SCAN": {"bader_charge_without_and_with_the_hole_e": [2.49, 2.55], "species'_gain_of_bader_electrons_with_the_hole": 0.23, "correction_for_the_hole's_images_already_included_eV": 2.24}}, {"line": "O 1s", "atom": "O2", "which_is": "O in C6H17HfN2O2, bonded to H, O and Hf", "atoms_like_it_with_itself": 1, "bond_lengths_ang": {"H": [0.98], "O": [1.49], "Hf": [2.24]}, "hydrogen_bonds": ["donated to O, 1.83 Å from the H"], "height_over_the_clean_face's_outermost_heavy_atom_ang": 1.4, "doubt": "Its energy was slow to settle, probably as electrons drifted into a level that the hole pulls down. So every functional's value may include some or all of that transfer, and a measured line may be split, or lie higher. ", "binding_energy_eV": {"r²SCAN": 538.98, "HSE06": 539.18, "PBEsol": 538.91}, "shifts": [{"from": "the substrate's own line", "eV": {"r²SCAN": 1.01, "HSE06": 1.23, "PBEsol": 0.96}, "initial-state_part_in_r²SCAN_eV": 1.54, "final-state_part_in_r²SCAN_eV": -0.53}, {"from": "free H2O2's O bonded to H and O", "eV": {"r²SCAN": -1.9, "HSE06": -1.71, "PBEsol": -2.06}, "initial-state_part_in_r²SCAN_eV": 0.5, "final-state_part_in_r²SCAN_eV": -2.4}], "in_r²SCAN": {"bader_charge_without_and_with_the_hole_e": [-0.73, null], "species'_gain_of_bader_electrons_with_the_hole": 0.14, "correction_for_the_hole's_images_already_included_eV": 2.22}}, {"line": "N 1s", "atom": "N3", "which_is": "N in C6H17HfN2O2, bonded to 2 C and Hf", "atoms_like_it_with_itself": 2, "bond_lengths_ang": {"C": [1.45, 1.46], "Hf": [2.0]}, "height_over_the_clean_face's_outermost_heavy_atom_ang": 2.6, "binding_energy_eV": {"r²SCAN": 402.84, "HSE06": 402.89, "PBEsol": 403.02}, "shifts": [{"from": "free Hf(NEtMe)4's N bonded to 2 C and Hf", "eV": {"r²SCAN": 0.08, "HSE06": 0.08, "PBEsol": 0.08}, "initial-state_part_in_r²SCAN_eV": 0.51, "final-state_part_in_r²SCAN_eV": -0.43}], "in_r²SCAN": {"bader_charge_without_and_with_the_hole_e": [-1.29, -1.19], "species'_gain_of_bader_electrons_with_the_hole": 0.12, "range_of_the_like_atoms'_initial-state_shifts_from_this_one_eV": [0.0, 0.22], "correction_for_the_hole's_images_already_included_eV": 2.29}}, {"line": "C 1s", "atom": "C4", "which_is": "C in C6H17HfN2O2, bonded to 3 H and N", "atoms_like_it_with_itself": 2, "bond_lengths_ang": {"H": [1.09, 1.1, 1.1], "N": [1.45]}, "height_over_the_clean_face's_outermost_heavy_atom_ang": 3.8, "binding_energy_eV": {"r²SCAN": 290.62, "HSE06": 290.64, "PBEsol": 290.6}, "shifts": [{"from": "free Hf(NEtMe)4's C bonded to 3 H and N (the mean of 4 such atoms, at 290.79 eV in r²SCAN, which lie from 290.73 to 290.92)", "eV": {"r²SCAN": -0.17, "HSE06": -0.17, "PBEsol": -0.17}, "initial-state_part_in_r²SCAN_eV": 0.15, "final-state_part_in_r²SCAN_eV": -0.32}], "in_r²SCAN": {"bader_charge_without_and_with_the_hole_e": [0.36, -0.73], "species'_gain_of_bader_electrons_with_the_hole": 0.1, "range_of_the_like_atoms'_initial-state_shifts_from_this_one_eV": [0.0, 0.1], "correction_for_the_hole's_images_already_included_eV": 2.39}}, {"line": "O 1s", "atom": "O5", "which_is": "O in C6H17HfN2O2, bonded to O and Hf", "atoms_like_it_with_itself": 1, "bond_lengths_ang": {"O": [1.49], "Hf": [2.05]}, "height_over_the_clean_face's_outermost_heavy_atom_ang": 2.3, "doubt": "Its energy was slow to settle, probably as electrons drifted into a level that the hole pulls down. So every functional's value may include some or all of that transfer, and a measured line may be split, or lie higher. ", "binding_energy_eV": {"r²SCAN": 537.52, "HSE06": 537.83, "PBEsol": 537.5}, "shifts": [{"from": "the substrate's own line", "eV": {"r²SCAN": -0.45, "HSE06": -0.12, "PBEsol": -0.45}, "initial-state_part_in_r²SCAN_eV": 0.32, "final-state_part_in_r²SCAN_eV": -0.77}, {"from": "free H2O2's O bonded to H and O", "eV": {"r²SCAN": -3.35, "HSE06": -3.07, "PBEsol": -3.47}, "initial-state_part_in_r²SCAN_eV": -0.73, "final-state_part_in_r²SCAN_eV": -2.62}], "in_r²SCAN": {"bader_charge_without_and_with_the_hole_e": [-0.6, -0.34], "species'_gain_of_bader_electrons_with_the_hole": 0.16, "correction_for_the_hole's_images_already_included_eV": 2.25}}, {"line": "C 1s", "atom": "C6", "which_is": "C in C6H17HfN2O2, bonded to 2 H, N and C", "atoms_like_it_with_itself": 2, "bond_lengths_ang": {"H": [1.09, 1.1], "N": [1.48], "C": [1.52]}, "height_over_the_clean_face's_outermost_heavy_atom_ang": 3.0, "binding_energy_eV": {"r²SCAN": 290.62, "HSE06": 290.66, "PBEsol": 290.62}, "shifts": [{"from": "free Hf(NEtMe)4's C bonded to 2 H, N and C", "eV": {"r²SCAN": -0.2, "HSE06": -0.19, "PBEsol": -0.21}, "initial-state_part_in_r²SCAN_eV": 0.33, "final-state_part_in_r²SCAN_eV": -0.53}], "in_r²SCAN": {"bader_charge_without_and_with_the_hole_e": [0.37, -0.77], "species'_gain_of_bader_electrons_with_the_hole": 0.1, "range_of_the_like_atoms'_initial-state_shifts_from_this_one_eV": [0.0, 0.12], "correction_for_the_hole's_images_already_included_eV": 2.34}}, {"line": "C 1s", "atom": "C7", "which_is": "C in C6H17HfN2O2, bonded to 3 H and C", "atoms_like_it_with_itself": 2, "bond_lengths_ang": {"H": [1.09, 1.09, 1.09], "C": [1.52]}, "height_over_the_clean_face's_outermost_heavy_atom_ang": 1.7, "binding_energy_eV": {"r²SCAN": 289.74, "HSE06": 289.75, "PBEsol": 289.73}, "shifts": [{"from": "free Hf(NEtMe)4's C bonded to 3 H and C", "eV": {"r²SCAN": -0.37, "HSE06": -0.37, "PBEsol": -0.37}, "initial-state_part_in_r²SCAN_eV": 0.21, "final-state_part_in_r²SCAN_eV": -0.58}], "in_r²SCAN": {"bader_charge_without_and_with_the_hole_e": [0.04, -1.07], "species'_gain_of_bader_electrons_with_the_hole": 0.05, "range_of_the_like_atoms'_initial-state_shifts_from_this_one_eV": [0.0, 0.12], "correction_for_the_hole's_images_already_included_eV": 2.25}}, {"line": "O 1s", "atom": "O8", "which_is": "surface O bonded to H and Si, and to Hf of the species", "atoms_like_it_with_itself": 1, "bond_lengths_ang": {"H": [0.96], "Si": [1.65], "species Hf": [2.48]}, "height_over_the_clean_face's_outermost_heavy_atom_ang": 0.0, "binding_energy_eV": {"r²SCAN": 539.12, "HSE06": 539.12, "PBEsol": 539.0}, "shifts": [{"from": "the substrate's own line", "eV": {"r²SCAN": 1.15, "HSE06": 1.17, "PBEsol": 1.05}, "initial-state_part_in_r²SCAN_eV": 0.92, "final-state_part_in_r²SCAN_eV": 0.23}], "in_r²SCAN": {"bader_charge_without_and_with_the_hole_e": [-1.47, -0.87], "correction_for_the_hole's_images_already_included_eV": 2.11}}, {"line": "O 1s", "atom": "O9", "which_is": "surface O bonded to Si, and to Hf of the species", "atoms_like_it_with_itself": 1, "bond_lengths_ang": {"Si": [1.59], "species Hf": [1.99]}, "height_over_the_clean_face's_outermost_heavy_atom_ang": -0.4, "binding_energy_eV": {"r²SCAN": 536.3, "HSE06": 536.29, "PBEsol": 536.33}, "shifts": [{"from": "the substrate's own line", "eV": {"r²SCAN": -1.67, "HSE06": -1.66, "PBEsol": -1.61}, "initial-state_part_in_r²SCAN_eV": -1.03, "final-state_part_in_r²SCAN_eV": -0.64}], "in_r²SCAN": {"bader_charge_without_and_with_the_hole_e": [-1.49, -0.84], "correction_for_the_hole's_images_already_included_eV": 2.11}}], "agreement_of_the_functionals": {"shifts_whose_sign_they_agree_on": 10, "shifts_whose_sign_they_disagree_on": 0, "other_shifts_within_0.1_eV_of_zero_in_one_or_more": 1, "their_mean_span": "0.15 eV, or 15% of the shifts' mean size"}, "clean_face's_top_atoms'_binding_energies_in_r²SCAN_eV": ["O bonded to H and Si, 0.3 Å deep: 538.52", "O bonded to 2 Si, 1.3 Å deep: 538.13", "O bonded to 2 Si, 1.9 Å deep: 538.04", "O bonded to 2 Si, 2.9 Å deep: 537.98"], "structure": {"about": "In Å, with z along the outward normal. The atoms with lines are numbered, and the rest of the species and the slab's nearest atoms follow.", "cell_ang": [[12.857, 0.0, 0.0], [-2.052, 12.692, 0.0], [0.0, 0.0, 24.0]], "atoms": ["Hf1 0.00 0.00 0.00", "O2 0.78 -2.10 0.03", "N3 -1.51 -0.40 1.25", "C4 -1.48 -1.12 2.51", "O5 1.45 -1.12 0.92", "C6 -0.43 2.60 1.63", "C7 -3.77 -1.08 0.40", "O8 2.11 0.20 -1.29", "O9 -0.98 -0.17 -1.72", "C 0.38 2.30 2.89", "N 0.19 2.08 0.39", "C 1.34 2.92 0.02", "H 1.38 2.74 2.84", "H 0.49 1.22 3.03", "H -0.12 2.70 3.77", "H -1.42 2.16 1.73", "H -0.56 3.68 1.53", "H 1.08 3.98 0.14", "H 1.60 2.78 -1.02", "H 2.23 2.73 0.63", "C -2.85 0.05 0.86", "H -4.73 -0.67 0.08", "H -3.95 -1.80 1.19", "H -3.32 -1.60 -0.45", "H -3.31 0.59 1.70", "H -2.75 0.78 0.05", "H -2.09 -2.02 2.48", "H -1.85 -0.49 3.33", "H -0.46 -1.42 2.74", "H 1.51 -2.44 -0.55", "H 2.76 -0.21 -0.71", "Si -1.27 -0.85 -3.13", "Si 2.51 0.82 -2.77", "H -0.91 2.74 -0.69", "O 2.65 -3.40 -1.60", "H 3.56 -3.38 -1.29", "O 1.18 1.64 -3.14", "O -0.78 0.19 -4.29", "O -0.44 -2.24 -3.27", "O 3.80 1.77 -2.65", "O 2.73 -0.37 -3.84", "O -1.58 3.27 -1.26", "O -2.81 -1.28 -3.40", "H -3.78 2.94 -1.32", "O -5.34 -1.43 -2.65", "O 0.05 4.92 -2.64", "Si 2.43 -4.05 -3.09", "Si -0.02 1.62 -4.23", "O -4.70 2.94 -1.61", "O 2.58 5.10 -3.33", "Si -4.28 -0.65 -3.61", "O 0.89 -4.43 -3.33", "Si -1.23 3.93 -2.68", "O -4.16 0.91 -3.24"]}, "run_times": ["the ground state of a slab in VASP, in PBEsol and then r²SCAN and then HSE06, with its answer to a field (139 atoms): 1,754 s on 16 vCPUs (AMD EPYC).", "a core hole of a slab in VASP, in PBEsol and then r²SCAN and then HSE06, 9 runs (139 atoms): 874 to 1,975 s each on 16 vCPUs (AMD EPYC, Intel Xeon)."]}